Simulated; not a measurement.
{"step": "CH3CH(CH2)NC(CH3)NCH(CH3)CH3* → CH3CH(CH)NC(CH3)NCH(CH3)CH3* + H*", "face": "Co(0001)", "about": "Part of a network of reactions for the thermal atomic layer deposition of Co on itself. The slab was cut from the crystal at rev-vdW-DF2's lattice (a = 2.478, c = 4.003 Å), and is 6.0 Å thick, with its lowest 50% of atoms held. It's a magnet in rev-vdW-DF2, with up to 1.7 μB on an atom, and the learned potentials that proposed its structures take no spin. In rev-vdW-DF2's tests of this slab with Cl, CO and an adatom, a finer k-mesh than the energies' moved an energy of adsorption by up to 0.02 eV (1.2%), a wider cell (where the site was the same) by 0.01 eV (0.7%), and more held layers by 0.02 eV (0.9%), where the percentages are of those energies' mean size. r²SCAN+rVV10 makes the clean slab a stronger magnet than rev-vdW-DF2 does (1.80 μB an atom against 1.67), and can stand apart on it: counted from CH₄ and H₂, it puts a C atom 0.67 eV higher, against at most 0.13 on the pure metals without spin.", "method": "Plane-wave PAW DFT in our DFT code. rev-vdW-DF2 made the structures and vibrations, from starts that learned potentials proposed, and r²SCAN+rVV10, optB88-vdW and RPBE are single points on those structures. optB88-vdW is close kin to rev-vdW-DF2, so their agreement shows little, and RPBE has no dispersion, so it binds large fragments too weakly. A star marks what is adsorbed. Each fragment is alone in its cell on a clean face, where a film that grows is crowded and rough. Energies are electronic, with no zero-point energy unless they say so. The slab is Co100, with its lowest 50 atoms held, in a cell of 1.33 nm² by 22.5 Å, with a dipole correction. Its k-mesh is 2×2 shifted for structures and 2×2 shifted for energies, which are extrapolated from a Gaussian smearing of 0.2 eV. Each energy had a search for lower electronic states. rev-vdW-DF2's also tested for a magnet, and the other methods have spin only where it found one. Wavenumbers are with the slab held still, so by the reduced mass the stretch of a bond to one of its atoms is too low, by up to about half where that atom is much the lighter. Reactants and products are each at their lowest found, and apart, from runs that aren't among those timed here. Atoms count as bonded within 1.22 times the sum of their covalent radii plus 0.1 Å, and hollows of different stacking aren't told apart.", "search": "The learned potential PET-MAD began 18 scans and 40 guesses with the bonds half made, and refined the lowest, which it also tried at 24 other places. Another learned potential climbed from 32 copies of the lowest tops. DFT tried 3 of the lowest paths, and a lower one may exist. Moves between sites and conformers are taken to be faster than the step. One calculator jumped between all these structures, which is the likely cause of any warning on its trajectory's energy.", "known_errors": ["Against 15 barriers of small molecules on Ru, Rh, Ir and NiAl, derived from measurements (three are those of functionals that match molecular beams, one of them RPBE), the mean absolute error was 0.41 eV (46% of the mean size) in rev-vdW-DF2, 0.50 (55%) in r²SCAN+rVV10, 0.35 (39%) in optB88-vdW and 0.16 (18%) in RPBE. On average rev-vdW-DF2 put the 7 from the gas 0.56 eV (77%) too low, the 5 splittings on the surface 0.29 eV (31%) too low and the 3 recombinations 0.28 eV (22%) too high. In rev-vdW-DF2, 29 differences between them of over 0.2 eV (0.87 on average) were 58% off, and 86% had the right sign. So rev-vdW-DF2 missed our pass mark (0.2 eV and 25%, with differences under 50% off and 85% right in sign). RPBE met it. Trends between faces are barely tested. No measured case had a halogen, a precursor or a large ligand, or was on Mo or a silicide.", "A random 162 steps were searched again on PET-MAD alone, about three times as hard and from another seed. In rev-vdW-DF2 its top was over 0.1 eV lower (about 14% of a typical barrier) in 24, and that much higher in 11. Only 10 of the lower ones were converged saddles that lead to the products, and those were at most 0.5 eV lower.", "As a test of the program alone, VASP made r²SCAN+rVV10 single points on the same structures for 1099 steps of smaller fragments without spin. Its barriers differed from our DFT code's by a mean 0.004 eV (0.6% of their mean size), and by at most 0.03."], "outcome": "The top is a saddle that was converged on DFT's forces, with a negative curvature along its mode. DFT relaxations from its two sides gave the structures before and after it. Those could stop at 0.05 eV/Å, so either may be a shelf and no true minimum.", "top_above_the_reactants_eV": {"rev-vdW-DF2": 0.54, "r²SCAN+rVV10": 0.83, "optB88-vdW": 0.58, "RPBE": 0.65, "range": "0.29 eV, 45% of their mean size (0.29 eV without RPBE)"}, "reaction_energy_eV": {"rev-vdW-DF2": -0.08, "r²SCAN+rVV10": 0.06, "optB88-vdW": -0.08, "RPBE": -0.18, "range": "0.24 eV, of values near zero (0.14 eV without RPBE)", "signs": "differ"}, "rates": {"about": "By transition-state theory, at kT/h over the highest in free energy of the top and the two sides, with no tunnelling, diffusion or count of equivalent paths. Where two fragments meet, a constant is per site, and is to be multiplied by both coverages. The adsorbate's atoms vibrate harmonically on a rigid slab, with imaginary modes and those under 50 cm⁻¹ raised to that, which understates the entropy of what is loosely bound.", "°C": [200, 300, 400], "forward": {"rev-vdW-DF2_zero_point_change_to_the_top_eV": -0.15, "rev-vdW-DF2_prefactor_over_the_top_at_300_°C_per_s": "1.4e+13", "log10_rate_constant_per_s": {"rev-vdW-DF2": [8.9, 9.7, 10.3], "r²SCAN+rVV10": [5.8, 7.2, 8.1], "optB88-vdW": [8.4, 9.3, 10.0], "RPBE": [7.7, 8.7, 9.5], "range": [3.1, 2.5, 2.2], "range_without_RPBE": [3.1, 2.5, 2.2]}}, "backward": {"rev-vdW-DF2_zero_point_change_to_the_top_eV": -0.03, "rev-vdW-DF2_prefactor_over_the_top_at_300_°C_per_s": "8.5e+12", "log10_rate_constant_per_s": {"rev-vdW-DF2": [6.6, 7.8, 8.6], "r²SCAN+rVV10": [5.0, 6.5, 7.5], "optB88-vdW": [6.1, 7.4, 8.2], "RPBE": [4.3, 5.9, 7.0], "range": [2.3, 1.9, 1.6], "range_without_RPBE": [1.6, 1.3, 1.1]}}}, "in_rev-vdW-DF2": {"apart": {"CH3CH(CH2)NC(CH3)NCH(CH3)CH3*": "C to 2 Co; N to 2 Co (×2); C to 1 Co", "CH3CH(CH)NC(CH3)NCH(CH3)CH3*": "C to 3 Co; N to 1 Co; N to 2 Co", "H*": "H to 3 Co"}, "along_the_path": {"before": {"eV_against_the_top_on_the_structures_mesh": -0.5, "parting_C1–H2_Å": 1.14, "bonded": "C to 2 Co; H to 1 Co; N to 2 Co (×2); C to 1 Co"}, "top": {"eV_against_the_top_on_the_structures_mesh": 0.0, "parting_C1–H2_Å": 1.7, "bonded": "C to 2 Co; H to 1 Co; N to 2 Co (×2); C to 1 Co"}, "after": {"eV_against_the_top_on_the_structures_mesh": -0.49, "parting_C1–H2_Å": 2.82, "bonded": "C to 3 Co; H to 3 Co; N to 2 Co (×2); C to 1 Co"}}, "at_the_top": {"bonds_to_the_slab_Å": {"C1–Co(s)": [1.94, 1.98], "H2–Co(s)": [1.52], "N10–Co(s)": [1.99, 2.07], "C11–Co(s)": [2.1], "N16–Co(s)": [1.97, 2.04]}, "own_bonds_Å": {"C1–C4": 1.54, "C4–C6": 1.53, "C4–N10": 1.49, "N10–C11": 1.38, "C11–C12": 1.51, "C11–N16": 1.42, "N16–C17": 1.51, "C17–C19": 1.53, "C17–C23": 1.53}, "bader_charge_e": -1.04, "bader_charges_e": {"C1": -0.38, "C4": 0.32, "C6": 0.02, "N10": -1.05, "C11": 0.68, "C12": 0.02, "N16": -1.02, "C17": 0.31, "C19": 0.02, "C23": 0.01}, "work_function_eV": {"clean": 5.22, "with_it": 4.08}, "d_band_centre_of_the_bonded_atoms_when_clean_eV": -1.39, "moment_of_the_cell_μB": {"clean": 165.6, "with_it": 163.5}, "largest_move_of_a_slab_atom_Å": 0.15, "wavenumbers_cm-1": "800i 76 80 95 101 121 164 199 205 212 217 234 246 250 274 305 308 348 383 389 415 442 498 549 564 586 648 762 798 848 874 884 894 921 931 961 985 997 1028 1072 1091 1106 1140 1153 1190 1233 1264 1275 1281 1329 1341 1342 1350 1362 1415 1421 1425 1428 1433 1438 1443 1456 1844 2753 2828 2919 2923 2930 2935 2942 2994 3001 3003 3007 3015 3019 3020 3048", "structure_Å": "C1 0.00 0.00 1.51; H2 1.24 1.16 1.55; H3 -0.71 0.59 2.13; C4 0.55 -1.11 2.42; H5 -0.33 -1.63 2.83; C6 1.37 -0.56 3.59; H7 1.66 -1.36 4.29; H8 2.29 -0.08 3.21; H9 0.78 0.19 4.14; N10 1.41 -2.06 1.65; C11 1.51 -3.39 2.04; C12 0.60 -3.95 3.11; H13 0.58 -5.04 3.03; H14 0.94 -3.68 4.13; H15 -0.43 -3.59 2.99; N16 2.66 -4.12 1.64; C17 3.59 -4.64 2.70; H18 4.47 -4.99 2.11; C19 4.08 -3.50 3.60; H20 4.89 -3.86 4.25; H21 3.28 -3.11 4.24; H22 4.47 -2.67 2.99; C23 3.10 -5.85 3.50; H24 3.97 -6.32 3.99; H25 2.64 -6.59 2.84; H26 2.38 -5.58 4.29; Co(s) 0.91 0.95 0.09; Co(s) -0.43 -1.13 -0.06; Co(s) 2.22 -1.22 0.05; Co(s) 0.79 -3.26 0.08; Co(s) 3.45 -3.35 0.01; Co(s) 2.13 -5.40 0.14"}}, "notes": ["Whatever has over nine atoms other than H is in a wider cell than the rest. Each energy is taken against its own cell's clean slab."], "doubts": ["Some of these results are doubtful; see the notes after them."], "notes_on_the_results": {"doubts": ["The top changes the cell's moment by -2.1 μB in rev-vdW-DF2, but by +0.4 in r²SCAN+rVV10, so their magnetic states may differ."]}, "run_times": ["a search for a fragment's poses with the learned potential PET-MAD (126 atoms): 1,593 s on 16 vCPUs (Intel Xeon).", "a search for a step's saddles with the learned potential PET-MAD (126 atoms): 951 s on 16 vCPUs (Intel Xeon).", "rev-vdW-DF2 search for a saddle and its ends in our DFT code, with the learned potential PET-MAD choosing the steps, 2 runs (126 atoms): 1,400 to 2,276 s each on 16 vCPUs (AMD EPYC).", "rev-vdW-DF2 relaxation of a slab in our DFT code (100 atoms): 225 s on 16 vCPUs (AMD EPYC).", "rev-vdW-DF2 single point on a slab in our DFT code, with a search for lower electronic states, 3 runs (100 to 126 atoms): 259 to 348 s each on 16 vCPUs (AMD EPYC).", "r²SCAN+rVV10 single point on a slab in our DFT code, with a search for lower electronic states, 2 runs (100 to 126 atoms): 455 to 713 s each on 16 vCPUs (AMD EPYC, Intel Xeon).", "optB88-vdW single point on a slab in our DFT code, with a search for lower electronic states, 2 runs (100 to 126 atoms): 285 to 477 s each on 16 vCPUs (AMD EPYC, Intel Xeon).", "RPBE single point on a slab in our DFT code, with a search for lower electronic states, 2 runs (100 to 126 atoms): 281 to 318 s each on 16 vCPUs (AMD EPYC).", "searches for saddles and their ends with a learned potential, and not DFT (126 atoms): 20 s on one shared H100.", "rev-vdW-DF2 force constants of an adsorbate by finite differences in our DFT code, 5 runs (126 atoms): 1,587 to 3,891 s each on 16 vCPUs (AMD EPYC, Intel Xeon)."]}